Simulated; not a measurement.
{"series": "A radical breaks one of a surface atom's bonds (the etchant: F; the surface: diamond(100)-(2×1), with one F on each dimer atom; the site: 1; the atom's end groups at first: F; the atom that the radical attacks: the reacting one; the kind of bond: one to the solid; the earlier steps' gas: F₂)", "what_changes": "the number of earlier steps on that atom, and where an atom has unlike bonds the one that breaks", "about": "These values are gathered from the members' own records, and the series may have further members that aren't given here. A pair of members is compared in the methods that have both. The methods disagree on it if two put it in opposite orders, each by more than any stated margin, and it's otherwise too close to tell if one is within that margin. Signs are counted likewise. A percentage is null where the mean size is within the margin. Agreement between methods doesn't show that they're right.", "quantities": [{"quantity": "the barrier from the lowest earlier minimum on the surface to the saddle, in eV", "methods_and_checks": ["Plane-wave PAW DFT on slabs in the DFT code, with no zero-point terms. A learned potential proposed the structures, r²SCAN+rVV10 converged them, and any other method is a single point on those. For five abstractions of H from silanes and germane by H or Br atoms in the gas, whose measured activation energies are 0.03 to 0.22 eV, r²SCAN+rVV10 and HSE06-D3(BJ) gave no barrier, and CCSD(T) on r²SCAN+rVV10's paths was 67% too low, so all missed our mark. The highest step of one atom's removal didn't predict the measured activation energies of eight whole etches of Si and SiO₂, and missed our mark. Three of those, all by halogens or their atoms, had a stage for which no path to a stable product was found, and the other five were off by 0.8 eV on average (about 80%). RPBE has no dispersion term, so can put a state that dispersion binds, as it does a large adsorbed molecule, far too high. The methods' agreement is therefore also counted without it. A value “on a cluster” is a hybrid's on the slab, corrected to the named method on a cluster that is cut from it, and so isn't independent of that hybrid's."]}, {"quantity": "the largest rise on the whole way from the reactants to the products, any desorption included, in eV", "methods_and_checks": ["Plane-wave PAW DFT on slabs in the DFT code, with no zero-point terms. A learned potential proposed the structures, r²SCAN+rVV10 converged them, and any other method is a single point on those. For five abstractions of H from silanes and germane by H or Br atoms in the gas, whose measured activation energies are 0.03 to 0.22 eV, r²SCAN+rVV10 and HSE06-D3(BJ) gave no barrier, and CCSD(T) on r²SCAN+rVV10's paths was 67% too low, so all missed our mark. The highest step of one atom's removal didn't predict the measured activation energies of eight whole etches of Si and SiO₂, and missed our mark. Three of those, all by halogens or their atoms, had a stage for which no path to a stable product was found, and the other five were off by 0.8 eV on average (about 80%). RPBE has no dispersion term, so can put a state that dispersion binds, as it does a large adsorbed molecule, far too high. The methods' agreement is therefore also counted without it. A value “on a cluster” is a hybrid's on the slab, corrected to the named method on a cluster that is cut from it, and so isn't independent of that hybrid's."]}, {"quantity": "the saddle's energy from the gas, in eV", "methods_and_checks": ["Plane-wave PAW DFT on slabs in the DFT code, with no zero-point terms. A learned potential proposed the structures, r²SCAN+rVV10 converged them, and any other method is a single point on those. For five abstractions of H from silanes and germane by H or Br atoms in the gas, whose measured activation energies are 0.03 to 0.22 eV, r²SCAN+rVV10 and HSE06-D3(BJ) gave no barrier, and CCSD(T) on r²SCAN+rVV10's paths was 67% too low, so all missed our mark. The highest step of one atom's removal didn't predict the measured activation energies of eight whole etches of Si and SiO₂, and missed our mark. Three of those, all by halogens or their atoms, had a stage for which no path to a stable product was found, and the other five were off by 0.8 eV on average (about 80%). RPBE has no dispersion term, so can put a state that dispersion binds, as it does a large adsorbed molecule, far too high. The methods' agreement is therefore also counted without it. A value “on a cluster” is a hybrid's on the slab, corrected to the named method on a cluster that is cut from it, and so isn't independent of that hybrid's."]}, {"quantity": "the adsorption energy, in eV", "methods_and_checks": ["Plane-wave PAW DFT on slabs in the DFT code, with no zero-point terms. A learned potential proposed the structures, r²SCAN+rVV10 converged them, and any other method is a single point on those. For five abstractions of H from silanes and germane by H or Br atoms in the gas, whose measured activation energies are 0.03 to 0.22 eV, r²SCAN+rVV10 and HSE06-D3(BJ) gave no barrier, and CCSD(T) on r²SCAN+rVV10's paths was 67% too low, so all missed our mark. The highest step of one atom's removal didn't predict the measured activation energies of eight whole etches of Si and SiO₂, and missed our mark. Three of those, all by halogens or their atoms, had a stage for which no path to a stable product was found, and the other five were off by 0.8 eV on average (about 80%). RPBE has no dispersion term, so can put a state that dispersion binds, as it does a large adsorbed molecule, far too high. The methods' agreement is therefore also counted without it. A value “on a cluster” is a hybrid's on the slab, corrected to the named method on a cluster that is cut from it, and so isn't independent of that hybrid's."], "members": [{"member": "0, (*C)₂(*CF)CF, bond to *C (a back bond)", "note": "Its own record lists a doubt. A search for the etchant's first reaction there has a record of its own.", "r²SCAN+rVV10": -0.11, "HSE06-D3(BJ)": -0.02, "rev-vdW-DF2": -0.16, "RPBE": -0.02, "ωB97M-V on a cluster": -0.01}, {"member": "0, (*C)₂(*CF)CF, bond to *CF (a dimer bond)", "note": "Its own record lists a doubt.", "r²SCAN+rVV10": -0.11, "CCSD(T) on a cluster": 0.02, "HSE06-D3(BJ)": -0.02, "rev-vdW-DF2": -0.16, "RPBE": -0.02, "ωB97M-V on a cluster": -0.01}, {"member": "1, (*C)₂CF₂, bond to *C (a back bond)", "note": "Its own record lists a doubt. Earlier steps pressed their atoms into a tight place, and the value includes the relief of any strain there.", "r²SCAN+rVV10": -0.1, "HSE06-D3(BJ)": -0.02, "rev-vdW-DF2": -0.14, "RPBE": 0.0, "ωB97M-V on a cluster": -0.02}], "agreement": {"margin": 0.03, "all methods but RPBE and ωB97M-V on a cluster and CCSD(T) on a cluster": {"on_each_member's_sign": {"agree": 0, "disagree": 0, "too_close_to_tell": 3}, "on_each_pair's_order": {"agree": 0, "disagree": 0, "too_close_to_tell": 3}}, "all methods": {"on_each_member's_sign": {"agree": 0, "disagree": 0, "too_close_to_tell": 3}, "on_each_pair's_order": {"agree": 0, "disagree": 0, "too_close_to_tell": 3}}, "HSE06-D3(BJ) against r²SCAN+rVV10": {"on_each_member's_sign": {"agree": 0, "disagree": 0, "too_close_to_tell": 3}, "on_each_pair's_order": {"agree": 0, "disagree": 0, "too_close_to_tell": 3}, "mean_difference": 0.0867, "mean_absolute_difference_as_percent_of_the_mean_size": 81.2, "mean_absolute_difference_in_changes_between_members_as_percent_of_their_mean_size": null}, "rev-vdW-DF2 against r²SCAN+rVV10": {"on_each_member's_sign": {"agree": 3, "disagree": 0}, "on_each_pair's_order": {"agree": 0, "disagree": 0, "too_close_to_tell": 3}, "mean_difference": -0.0467, "mean_absolute_difference_as_percent_of_the_mean_size": 43.8, "mean_absolute_difference_in_changes_between_members_as_percent_of_their_mean_size": null}, "RPBE against r²SCAN+rVV10": {"on_each_member's_sign": {"agree": 0, "disagree": 0, "too_close_to_tell": 3}, "on_each_pair's_order": {"agree": 0, "disagree": 0, "too_close_to_tell": 3}, "mean_difference": 0.0933, "mean_absolute_difference_as_percent_of_the_mean_size": 87.5, "mean_absolute_difference_in_changes_between_members_as_percent_of_their_mean_size": null}, "ωB97M-V on a cluster against r²SCAN+rVV10": {"on_each_member's_sign": {"agree": 0, "disagree": 0, "too_close_to_tell": 3}, "on_each_pair's_order": {"agree": 0, "disagree": 0, "too_close_to_tell": 3}, "mean_difference": 0.0933, "mean_absolute_difference_as_percent_of_the_mean_size": 87.5, "mean_absolute_difference_in_changes_between_members_as_percent_of_their_mean_size": null}}}, {"quantity": "the reaction energy, in eV", "methods_and_checks": ["Plane-wave PAW DFT on slabs in the DFT code, with no zero-point terms. A learned potential proposed the structures, r²SCAN+rVV10 converged them, and any other method is a single point on those. For five abstractions of H from silanes and germane by H or Br atoms in the gas, whose measured activation energies are 0.03 to 0.22 eV, r²SCAN+rVV10 and HSE06-D3(BJ) gave no barrier, and CCSD(T) on r²SCAN+rVV10's paths was 67% too low, so all missed our mark. The highest step of one atom's removal didn't predict the measured activation energies of eight whole etches of Si and SiO₂, and missed our mark. Three of those, all by halogens or their atoms, had a stage for which no path to a stable product was found, and the other five were off by 0.8 eV on average (about 80%). RPBE has no dispersion term, so can put a state that dispersion binds, as it does a large adsorbed molecule, far too high. The methods' agreement is therefore also counted without it. A value “on a cluster” is a hybrid's on the slab, corrected to the named method on a cluster that is cut from it, and so isn't independent of that hybrid's."], "members": [{"member": "0, (*C)₂(*CF)CF, bond to *C (a back bond)", "note": "Its own record lists a doubt. A search for the etchant's first reaction there has a record of its own.", "r²SCAN+rVV10": 1.49, "HSE06-D3(BJ)": 1.97, "rev-vdW-DF2": 1.55, "RPBE": 2.4, "ωB97M-V on a cluster": 2.01}, {"member": "0, (*C)₂(*CF)CF, bond to *CF (a dimer bond)", "note": "Its own record lists a doubt.", "r²SCAN+rVV10": 1.04, "CCSD(T) on a cluster": 1.63, "HSE06-D3(BJ)": 1.5, "rev-vdW-DF2": 1.17, "RPBE": 2.17, "ωB97M-V on a cluster": 1.55}, {"member": "1, (*C)₂CF₂, bond to *C (a back bond)", "note": "Other bonds changed too, so its value isn't this step's. Earlier steps pressed their atoms into a tight place, and the value includes the relief of any strain there."}], "agreement": {"margin": 0.03, "all methods but RPBE and ωB97M-V on a cluster and CCSD(T) on a cluster": {"on_each_member's_sign": {"agree": 2, "disagree": 0}, "on_each_pair's_order": {"agree": 1, "disagree": 0}}, "all methods": {"on_each_member's_sign": {"agree": 2, "disagree": 0}, "on_each_pair's_order": {"agree": 1, "disagree": 0}}, "HSE06-D3(BJ) against r²SCAN+rVV10": {"on_each_member's_sign": {"agree": 2, "disagree": 0}, "on_each_pair's_order": {"agree": 1, "disagree": 0}, "mean_difference": 0.47, "mean_absolute_difference_as_percent_of_the_mean_size": 37.2, "mean_absolute_difference_in_changes_between_members_as_percent_of_their_mean_size": 4.4}, "rev-vdW-DF2 against r²SCAN+rVV10": {"on_each_member's_sign": {"agree": 2, "disagree": 0}, "on_each_pair's_order": {"agree": 1, "disagree": 0}, "mean_difference": 0.095, "mean_absolute_difference_as_percent_of_the_mean_size": 7.5, "mean_absolute_difference_in_changes_between_members_as_percent_of_their_mean_size": 15.6}, "RPBE against r²SCAN+rVV10": {"on_each_member's_sign": {"agree": 2, "disagree": 0}, "on_each_pair's_order": {"agree": 1, "disagree": 0}, "mean_difference": 1.02, "mean_absolute_difference_as_percent_of_the_mean_size": 80.6, "mean_absolute_difference_in_changes_between_members_as_percent_of_their_mean_size": 48.9}, "ωB97M-V on a cluster against r²SCAN+rVV10": {"on_each_member's_sign": {"agree": 2, "disagree": 0}, "on_each_pair's_order": {"agree": 1, "disagree": 0}, "mean_difference": 0.515, "mean_absolute_difference_as_percent_of_the_mean_size": 40.7, "mean_absolute_difference_in_changes_between_members_as_percent_of_their_mean_size": 2.2}}}]}